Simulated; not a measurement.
{"formula": "Pd4Pt3Cu", "space_group": "C2/m", "property": "plasma frequency and Fermi velocity", "method": {"name": "r²SCAN", "program": "The DFT code and BoltzTraP2 26.3.1", "known_error": "In our tests on 28 metals, its plasma frequencies missed the measured ones by 13% in the median and were mostly too high, most of all in the magnets Fe and FeSn, at 1.7 and 2.6 times the measured."}, "notes": ["These are the figures of the magnetic order that is given, and can change much with that order."], "caution": "Some of these results are doubtful; see the notes after them.", "values": {"plasma_frequency_eV": null, "rms_fermi_velocity_1e5_m_per_s": null, "resistivity_times_mean_free_path_1e-16_ohm_m2": null, "spin_polarisation_of_current_percent": null}, "structure": {"cell": {"a": 8.706, "b": 3.88, "c": 7.785, "beta": 116.62}, "sites": [["Pd", "4i", 0.246, 0, 0.8686], ["Pd", "4i", 0.2532, 0, 0.3802], ["Pt", "2a", 0, 0, 0], ["Pt", "4i", 0.4996, 0, 0.7474], ["Cu", "2c", 0, 0, 0.5]], "relaxed_in": "r²SCAN", "starting_structure": "a calculated one from the Alexandria database"}, "ground_state": {"method": "r²SCAN", "program": "dft", "energy_above_hull_meV_per_atom": 29, "magnetic_order": "ferromagnetic", "kind_of_order_is_decided_in_this_method": false}, "notes_on_the_results": {"notes": ["The sums over the Fermi surface are at 300 K, without spin–orbit coupling. The plasma frequency is Drude's, unscreened. All electrons are taken to have one mean free path λ, which isn't calculated. Correlations that make electrons heavier are left out. The figures below failed a check, so they are only a guide, and aren't given as values.", "The plasma frequency is 4.28 eV along b, 4.10 at 18° from c and 3.76 at 18° from the normal to the bc plane, with a root mean square of 4.05. The root-mean-square velocity is 2.58 × 10⁵ m/s.", "The resistivity times λ is 8.77 × 10⁻¹⁶ Ω m² along b, 9.84 at 9° from [10−1] and 11.7 at 2° from [101], with a harmonic mean of 9.96.", "The mean plasma frequency is 3.17 eV for the majority spin and 2.53 eV for the minority spin, which add in squares. In these sums the two spins have 0.46 and 0.93 states per eV and atom, with root-mean-square velocities of 3.51 and 1.97 × 10⁵ m/s. With one relaxation time, the current's spin polarisation is 22%, in favour of the majority spin.", "These figures fail our check of the slopes at some points, where the interpolated ones are about 7% too shallow.", "The remaining notes are on the crystal's structure and ground state.", "The magnetic order is undecided, since the lowest states are too close to rank with confidence. DFT often gives a metal weak moments that the real one lacks, so this one's may not be real.", "The moments vanish in a run with spin–orbit coupling, so the magnetic order that is given may exist only without it."]}, "run_times": {"this_property": ["r²SCAN single point with band energies, 41 runs (8 atoms, 810 k-points, spin-polarised): from 23 s (bands at 475 k-points) to 41 s (bands at 320 k-points) on 16 vCPUs (AMD EPYC), summing to 22 min.", "BoltzTraP2, band interpolation and Boltzmann transport, 3 runs (8 atoms): from 15 s (18 bands, 163 irreducible k-points) to 44 s (21 bands, 1,363 irreducible k-points) on 4 vCPUs (AMD EPYC), summing to 80 s.", "BoltzTraP2, band interpolation and Boltzmann transport, 2 runs (8 atoms, 21 bands): 66 s (3,727 irreducible k-points) and 6.3 min (10,918 irreducible k-points) on 32 vCPUs (AMD EPYC).", "Together these used 9.8 vCPU-hours."]}}